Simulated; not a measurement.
{"formula": "BaBr2", "space_group": "Pnma", "property": "the gap and the moments in a hybrid functional", "method": {"name": "a hybrid functional, starting from the crystal as relaxed in r²SCAN+rVV10", "program": "dft", "settings": {"hybrid": "r2SCANh"}, "run_in": "r²SCANh", "as_run": ["The DFT code calculated the crystal as relaxed in r²SCAN+rVV10, with no atom moved, in r²SCANh, which has 10% exact exchange at every range, with the rest of exchange and correlation from r²SCAN."], "in_general": "Bands and any moments are made self-consistent in the hybrid from the ground state's magnetic order, with atoms held and without spin–orbit coupling. The less a crystal screens, the more exact exchange it needs. In our tests against 125 nonmagnetic solids' measured gaps, HSE06 was mostly nearer where PBE0 gave under 5 eV, which averaged 0.5 too wide. PBE0 was nearer above. Beyond 6.5 eV both fell short. The DFT code gives the levels and the moments, and our own scripts find the band edges among them."}, "notes": ["The DFT code calculated the crystal as relaxed in r²SCAN+rVV10, with no atom moved, in r²SCANh, which has 10% exact exchange at every range, with the rest of exchange and correlation from r²SCAN."], "structure": {"cell": {"a": 8.232, "b": 4.932, "c": 9.921}, "sites": [["Ba", "4c", 0.2487, 0.25, 0.1199], ["Br", "4c", 0.0292, 0.25, 0.8294], ["Br", "4c", 0.1438, 0.25, 0.4312]], "relaxed_in": "r²SCAN+rVV10", "starting_structure": "a measured one from the Crystallography Open Database"}, "values": {"band_gap_by_r²SCANh_in_eV": 5.37}, "notes_on_the_results": {"notes": ["Band gap (r²SCANh): 5.37 eV, direct, at Γ. r²SCAN+rVV10's own gap is 4.66 eV, and direct."]}, "run_times": {"this_calculation": ["r²SCANh single point with band energies (12 atoms, 16 k-points, bands at 5 k-points): 70 s on 16 vCPUs (AMD EPYC)."]}}